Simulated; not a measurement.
{"series": "One layer on BiTeI (Te–Bi–I from the bottom), antiparallel, on a common lattice", "what_changes": "the upper layer", "about": "These values are gathered from the members' own records, and the series may have further members that aren't given here. A pair of members is compared in the methods that have both. The methods disagree on it if two put it in opposite orders, each by more than any stated margin, and it's otherwise too close to tell if one is within that margin. Signs are counted likewise. A percentage is null where the mean size is within the margin. Agreement between methods doesn't show that they're right.", "quantities": [{"quantity": "the size of the change in the potential's step between the two hollow stackings, in mV", "methods_and_checks": ["Plane-wave PAW DFT in VASP, for free-standing layers with static nuclei, each in its method's own structure. Any values in HSE06 or the RPA are instead single points on the r²SCAN+rVV10 structures. Each layer's type of structure is assumed, and it may never have been made in that form. r²SCAN+rVV10's steps are 10% off measured ones in bilayers and 20% in thicker stacks, for BN and dichalcogenides. It puts MoS₂'s above those of WS₂, MoSe₂ and WSe₂, where the one study of all four puts it lowest. Barriers, binding energies and gaps weren't checked against measurements, and the one wall's width that was is 51% too large. "], "members": [{"member": "BiTeI (I–Bi–Te from the bottom)", "r²SCAN+rVV10": 4.9, "LDA": 16.3, "HSE06-D3(BJ)": 7.6}, {"member": "BiTeI (Te–Bi–I from the bottom)", "note": "Its HSE06 values are at 380 eV and 9×9 k-points, which is finer than in most cases.", "r²SCAN+rVV10": 28.2, "LDA": 61.1, "HSE06-D3(BJ)": 27.2}], "agreement": {"margin": 1.0, "all methods": {"on_each_member's_sign": {"agree": 2, "disagree": 0}, "on_each_pair's_order": {"agree": 1, "disagree": 0}}, "LDA against r²SCAN+rVV10": {"on_each_member's_sign": {"agree": 2, "disagree": 0}, "on_each_pair's_order": {"agree": 1, "disagree": 0}, "mean_difference": 22.2, "mean_absolute_difference_as_percent_of_the_mean_size": 133.8, "mean_absolute_difference_in_changes_between_members_as_percent_of_their_mean_size": 92.3}, "HSE06-D3(BJ) against r²SCAN+rVV10": {"on_each_member's_sign": {"agree": 2, "disagree": 0}, "on_each_pair's_order": {"agree": 1, "disagree": 0}, "mean_difference": 0.85, "mean_absolute_difference_as_percent_of_the_mean_size": 11.2, "mean_absolute_difference_in_changes_between_members_as_percent_of_their_mean_size": 15.9}}}, {"quantity": "the barrier to sliding out of the lower hollow, in meV per cell"}, {"quantity": "the binding energy, in meV/Å²"}, {"quantity": "the spacing in the lower hollow, in Å", "methods_and_checks": ["Plane-wave PAW DFT in VASP, for free-standing layers with static nuclei, each in its method's own structure. Any values in HSE06 or the RPA are instead single points on the r²SCAN+rVV10 structures. Each layer's type of structure is assumed, and it may never have been made in that form. r²SCAN+rVV10's steps are 10% off measured ones in bilayers and 20% in thicker stacks, for BN and dichalcogenides. It puts MoS₂'s above those of WS₂, MoSe₂ and WSe₂, where the one study of all four puts it lowest. Barriers, binding energies and gaps weren't checked against measurements, and the one wall's width that was is 51% too large. "], "members": [{"member": "BiTeI (I–Bi–Te from the bottom)", "r²SCAN+rVV10": 3.362, "LDA": 3.116}, {"member": "BiTeI (Te–Bi–I from the bottom)", "note": "Its HSE06 values are at 380 eV and 9×9 k-points, which is finer than in most cases.", "r²SCAN+rVV10": 3.31, "LDA": 2.999}], "agreement": {"margin": 0.005, "all methods": {"on_each_member's_sign": {"agree": 2, "disagree": 0}, "on_each_pair's_order": {"agree": 1, "disagree": 0}}, "LDA against r²SCAN+rVV10": {"on_each_member's_sign": {"agree": 2, "disagree": 0}, "on_each_pair's_order": {"agree": 1, "disagree": 0}, "mean_difference": -0.278, "mean_absolute_difference_as_percent_of_the_mean_size": 8.3, "mean_absolute_difference_in_changes_between_members_as_percent_of_their_mean_size": 125.0}}}, {"quantity": "the gap in the hollow that is lower in r²SCAN+rVV10, in eV", "methods_and_checks": ["Plane-wave PAW DFT in VASP, for free-standing layers with static nuclei, each in its method's own structure. Any values in HSE06 or the RPA are instead single points on the r²SCAN+rVV10 structures. Each layer's type of structure is assumed, and it may never have been made in that form. r²SCAN+rVV10's steps are 10% off measured ones in bilayers and 20% in thicker stacks, for BN and dichalcogenides. It puts MoS₂'s above those of WS₂, MoSe₂ and WSe₂, where the one study of all four puts it lowest. Barriers, binding energies and gaps weren't checked against measurements, and the one wall's width that was is 51% too large. "], "members": [{"member": "BiTeI (I–Bi–Te from the bottom)", "r²SCAN+rVV10": 1.73, "LDA": 1.329, "HSE06": 1.978}, {"member": "BiTeI (Te–Bi–I from the bottom)", "note": "Its HSE06 values are at 380 eV and 9×9 k-points, which is finer than in most cases.", "r²SCAN+rVV10": 1.447, "LDA": 1.172, "HSE06": 1.649}], "agreement": {"margin": 0.02, "all methods": {"on_each_member's_sign": {"agree": 2, "disagree": 0}, "on_each_pair's_order": {"agree": 1, "disagree": 0}}, "LDA against r²SCAN+rVV10": {"on_each_member's_sign": {"agree": 2, "disagree": 0}, "on_each_pair's_order": {"agree": 1, "disagree": 0}, "mean_difference": -0.338, "mean_absolute_difference_as_percent_of_the_mean_size": 21.3, "mean_absolute_difference_in_changes_between_members_as_percent_of_their_mean_size": 44.5}, "HSE06 against r²SCAN+rVV10": {"on_each_member's_sign": {"agree": 2, "disagree": 0}, "on_each_pair's_order": {"agree": 1, "disagree": 0}, "mean_difference": 0.225, "mean_absolute_difference_as_percent_of_the_mean_size": 14.2, "mean_absolute_difference_in_changes_between_members_as_percent_of_their_mean_size": 16.3}}}]}